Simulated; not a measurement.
{"formula": "MgO", "space_group": "Fm-3m", "property": "the electronic and static permittivities, Born charges and optical vibrations at Γ", "method": {"name": "the dielectric response, starting from the crystal as relaxed in r²SCAN+D4", "program": "our DFT code", "run_in": "r²SCAN+D4", "as_run": ["Our DFT code calculated the response to a field by perturbation theory in r²SCAN, and the vibrations at Γ from displacements in r²SCAN+D4, for the relaxed crystal."], "by_quantity": ["birefringence: r²SCAN, of the electrons alone, at long wavelengths; in size", "electronic permittivity: r²SCAN", "refractive index: r²SCAN, of the electrons alone, at long wavelengths"], "in_general": "Perturbation theory gives the electronic permittivity and, except in most magnets, the Born charges. Where it can't take the ground state's functional, another stands in. Harmonic vibrations give the ions' part. Against measurements, r²SCAN's electronic permittivity was typically 5% off (HSE06's 2%), at worst 31% high or 66% low, and the top frequency 3%. Across 120 crystals, r²SCAN's static permittivity was typically 4% off below 20, and 21% above. Our DFT code gives the electrons' response and force constants. A repeat uses VASP. Our own scripts take slopes where runs give only forces or Berry phases, impose symmetry and sum rules, find the modes, and apply Gonze and Lee's formulas."}, "notes": ["Our DFT code calculated the response to a field by perturbation theory in r²SCAN, and the vibrations at Γ from displacements in r²SCAN+D4, for the relaxed crystal."], "structure": {"cell": {"a": 4.194}, "sites": [["Mg", "4a", 0, 0, 0], ["O", "4b", 0.5, 0.5, 0.5]], "relaxed_in": "r²SCAN+D4", "starting_structure": "a measured one from the Crystallography Open Database"}, "values": {"electronic_permittivity": "2.99 (in r²SCAN)", "static_permittivity": 9.6, "refractive_index": "1.73 (in r²SCAN)", "birefringence": "0 (in r²SCAN)", "lowest_optical_vibration_at_Γ_in_cm⁻¹": 405, "highest_vibration_at_Γ_without_the_longitudinal_shift_in_cm⁻¹": 405, "highest_vibration_at_Γ_with_the_longitudinal_shift_in_cm⁻¹": 724}, "notes_on_the_results": {"notes": ["Electronic permittivity ε∞, with the ions held: 2.99. Well below the gap and above the vibrations, the mean gives a refractive index of 1.730.", "Born charges in e, as means over directions: Mg +1.98, O −1.98.", "Static permittivity, with the ions free and the cell held: 9.59. The ions' part comes from the vibration at 405 cm⁻¹, whose kinetic energy is 60% O and 40% Mg.", "Optical vibrations at Γ, without the longitudinal shift, in cm⁻¹: 405* (×3). Those marked * are infrared-active. With the field that a long polar wave brings, the highest frequency in any direction is 724 cm⁻¹."]}, "run_times": {"this_calculation": ["Our DFT code, r²SCAN+D4 finite-difference Γ-point phonons with their ground state (2 atoms, 8×8×8 k-mesh): 5 s on 4 vCPUs (Intel Xeon).", "Our DFT code, r²SCAN DFPT permittivity and Born charges with their ground state (2 atoms, 8×8×8 k-mesh, 8×8×8 k-mesh for the field's response in a reduced basis): 7 s on 4 vCPUs (Intel Xeon).", "Together these used 48 vCPU-seconds."]}}